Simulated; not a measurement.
{"step": "Mo(NH2)Cl2* + H* → Mo(NH2)Cl* + HCl*", "face": "β-Mo₂N(001)", "about": "Part of a network of reactions for the thermal atomic layer deposition of Mo2N on itself. The slab was cut from the crystal at rev-vdW-DF2's lattice (a = 4.244, c = 7.987 Å), and is 10.3 Å thick, with its lowest 67% of atoms held and Mo and N outermost. In rev-vdW-DF2 it had the lowest surface energy of 12 endings with the film's own formula, of 8 low-index faces that aren't polar, each in its smallest cell. In rev-vdW-DF2's tests of this slab with Cl, CO and an adatom, a finer k-mesh than the energies' moved an energy of adsorption by up to 0.03 eV (1.3%), a wider cell (where the site was the same) by 0.01 eV (0.4%), and more held layers by 0.01 eV (0.6%), where the percentages are of those energies' mean size. In rev-vdW-DF2 3.5% of the bulk crystal's phonon modes are imaginary, down to 125i cm⁻¹, so it may distort, though this slab didn't. By that functional's static energies this ending would take up more N wherever the film is stable, so a lone fragment here binds to a face that would probably be partly covered. Vibrations are taken on a rigid slab, so by the reduced mass the stretch of a bond to one of its N, other than H's, can be a quarter or more too low. The film is taken to be this form of the crystal, though it may grow in another, or be amorphous.", "method": "Plane-wave PAW DFT in our DFT code. rev-vdW-DF2 made the structures and vibrations, from starts that learned potentials proposed, and r²SCAN+rVV10, optB88-vdW and RPBE are single points on those structures. optB88-vdW is close kin to rev-vdW-DF2, so their agreement shows little, and RPBE has no dispersion, so it binds large fragments too weakly. A star marks what is adsorbed. Each fragment is alone in its cell on a clean face, where a film that grows is crowded and rough. Energies are electronic, with no zero-point energy unless they say so. The slab is Mo72N36, with its lowest 72 atoms held, in a cell of 1.08 nm² by 27.5 Å, with a dipole correction. Its k-mesh is 2×2 shifted for structures and 3×3 shifted for energies, which are extrapolated from a Gaussian smearing of 0.2 eV. Each energy had a search for lower electronic states. rev-vdW-DF2's also tested for a magnet, and the other methods have spin only where it found one. Reactants and products are each at their lowest found, and apart, from runs that aren't among those timed here.", "search": "The learned potential PET-MAD began 36 scans and 80 guesses with the bonds half made, and refined the lowest. Another learned potential climbed from 32 copies of the lowest tops.", "known_errors": ["Against 9 binding energies of H, O and small molecules on Ru, Rh and Ir, derived from measurements, the mean absolute error was 0.33 eV (29% of the mean size) in rev-vdW-DF2, 0.49 (43%) in r²SCAN+rVV10, 0.33 (29%) in optB88-vdW and 0.29 (25%) in RPBE. In rev-vdW-DF2, all of them were too strong. RPBE's error is mostly that of NH₃ and two alkanes, which it binds too weakly or not at all. In rev-vdW-DF2, 7 differences between them of over 0.2 eV (0.61 on average) were 25% off, and 100% had the right sign. So rev-vdW-DF2 missed our pass mark (0.2 eV and 25%, with differences under 50% off and 85% right in sign). Trends between faces are barely tested. No measured case had a halogen, a precursor or a large ligand, or was on Mo or a compound.", "In all 26 whole reactions that were checked against tabulated enthalpies (of metal halides, carbonyls and RuO₄), all four methods put the way from the gaseous precursor to the film too far uphill, by a mean 1.6 to 1.9 eV a molecule (47% to 57% of the mean size). Their spread doesn't show this error, and how it's shared among the steps is unknown.", "A random 162 steps were searched again on PET-MAD alone, about three times as hard and from another seed. In rev-vdW-DF2 its top was over 0.1 eV lower (about 14% of a typical barrier) in 24, and that much higher in 11. Only 10 of the lower ones were converged saddles that lead to the products, and those were at most 0.5 eV lower.", "As a test of the program alone, VASP made r²SCAN+rVV10 single points on the same structures for 1099 steps of smaller fragments without spin. Its barriers differed from our DFT code's by a mean 0.004 eV (0.6% of their mean size), and by at most 0.03."], "outcome": "Its barrier is unknown, which doesn't show that the step is slow. DFT converged no saddle on the lowest proposed path, and gave no sound estimate of its top.", "reaction_energy_eV": {"rev-vdW-DF2": 1.78, "r²SCAN+rVV10": 1.91, "optB88-vdW": 1.73, "RPBE": 1.59, "range": "0.32 eV, 18% of their mean size (0.18 eV without RPBE)", "signs": "agree"}, "doubts": ["Some of these results are doubtful; see the notes after them."], "notes_on_the_results": {"doubts": ["Mo(NH2)Cl* had the program's warning on its electronic state: density in vacuum."]}, "run_times": ["a search for a fragment's poses with the learned potential PET-MAD (114 atoms): 891 s on 16 vCPUs (Intel Xeon).", "a search for a step's saddles with the learned potential PET-MAD (115 atoms): 5,228 s on 16 vCPUs (Intel Xeon).", "rev-vdW-DF2 search for a saddle and its ends in our DFT code, with the learned potential PET-MAD choosing the steps (115 atoms): 6,180 s on 16 vCPUs (AMD EPYC).", "rev-vdW-DF2 relaxation of a slab in our DFT code (108 atoms): 56 s on 16 vCPUs (AMD EPYC).", "rev-vdW-DF2 single point on a slab in our DFT code, with a search for lower electronic states, 2 runs (108 atoms): 31 to 1,487 s each on 16 vCPUs (AMD EPYC, Intel Xeon).", "r²SCAN+rVV10 single point on a slab in our DFT code, with a search for lower electronic states (108 atoms): 227 s on 16 vCPUs (AMD EPYC).", "optB88-vdW single point on a slab in our DFT code, with a search for lower electronic states (108 atoms): 95 s on 16 vCPUs (Intel Xeon).", "RPBE single point on a slab in our DFT code, with a search for lower electronic states (108 atoms): 122 s on 16 vCPUs (Intel Xeon).", "searches for saddles and their ends with a learned potential, and not DFT (115 atoms): 37 s on one shared H100.", "rev-vdW-DF2 relaxation of a held top in our DFT code, with the learned potential PET-MAD choosing the steps (115 atoms): 455 s on 16 vCPUs (Intel Xeon)."]}